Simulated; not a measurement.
{"formula": "CaCuSn2", "space_group": "Cmcm", "property": "Bader charges", "method": {"name": "r²SCAN, with Bader's analysis of the density", "program": "our DFT code", "known_error": "In our tests on over 100 crystals, our DFT code's and VASP's mean charges of an element differed by 0.01 e in the median, and by about 0.3 e at most, in perchlorates, where our DFT code's match a calculation with all the electrons."}, "notes": ["A Bader charge is not an oxidation state: in a salt it's usually smaller, and in an alloy it also counts how the atoms share the space.", "Our own script averages the atoms' charges, and gives any maximum of the density on a bond between two like atoms of a non-metal or metalloid to those atoms.", "Electrons between the atoms, as in an electride, count as an atom's unless the density has a maximum there.", "The values leave out spin–orbit coupling."], "caution": "The crystal's structure or ground state is in some doubt; see the notes after the results.", "values": {"mean_charges_e": {"Ca": 1.35, "Cu": -0.43, "Sn": -0.46}, "mean_basin_volumes_Å3": {"Ca": 15.0, "Cu": 17.7, "Sn": 29.9}}, "structure": {"cell": {"a": 4.303, "b": 11.79, "c": 7.291}, "sites": [["Ca", "4c", 0, 0.0661, 0.25], ["Cu", "4c", 0, 0.7981, 0.25], ["Sn", "8f", 0, 0.3558, 0.045]], "relaxed_in": "r²SCAN", "starting_structure": "a calculated one from the Alexandria database"}, "ground_state": {"method": "r²SCAN", "program": "our DFT code", "energy_above_hull_meV_per_atom": 78, "magnetic_order": "none"}, "notes_on_the_results": {"notes": ["The remaining notes are on the crystal's structure and ground state.", "Another structure of this formula, one built by analogy with a form of SrCuSn₂, in space group Cmcm too but with its atoms arranged differently, lies 59 meV per atom below the crystal."]}, "run_times": {"this_property": ["Our DFT code, r²SCAN single point with Bader charges (8 atoms, 540 k-points): 38 s on 4 vCPUs (Intel Xeon)."]}}